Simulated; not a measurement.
{"formula": "BaSr3Ca2Mo2O12", "space_group": "R3m", "property": "band gap under pressure", "method": {"name": "r²SCAN, from cells of slightly less and more volume with the shape and atoms relaxed, at 0 K", "program": "dft", "known_error": "In our tests of r²SCAN on nine mostly stiff crystals without moments, the gap's dE/d ln V was on average 1.0 eV from the measured one and its dE/dP 7 meV per GPa, though a soft crystal's error per GPa can be many times that."}, "notes": ["The remaining notes are on the crystal's structure and ground state.", "The gap in r²SCAN is typically 20 to 30% too narrow, by our tests."], "caution": "Some of these results are doubtful; see the notes after them.", "values": {"gap_slope_with_pressure_meV_per_GPa": 10.0, "gap_slope_with_log_volume_eV": -1.14, "least_direct_gap_slope_with_log_volume_eV": null, "hydrostatic_bulk_modulus_GPa": 114}, "structure": {"cell": {"a": 5.842, "c": 28.94}, "sites": [["Ba", "3a", 0, 0, -0.0011], ["Sr", "3a", 0, 0, 0.2416], ["Sr", "3a", 0, 0, 0.4948], ["Sr", "3a", 0, 0, 0.7472], ["Ca", "3a", 0, 0, 0.1242], ["Ca", "3a", 0, 0, 0.6242], ["Mo", "3a", 0, 0, 0.3753], ["Mo", "3a", 0, 0, 0.8747], ["O", "9b", 0.1568, 0.8432, 0.3394], ["O", "9b", 0.1559, 0.8441, 0.8376], ["O", "9b", 0.1798, 0.8202, 0.58], ["O", "9b", 0.1822, 0.8178, 0.0823]], "relaxed_in": "r²SCAN", "starting_structure": "a calculated one from the Materials Project"}, "ground_state": {"method": "r²SCAN", "program": "dft", "energy_above_hull_meV_per_atom": 52, "band_gap_eV": 2.47, "magnetic_order": "none"}, "notes_on_the_results": {"notes": ["With 2% less and more volume (steps of 0.02 in ln V), and the shape and atoms relaxed, the pressure changes by +2.42 and −2.15 GPa, which is a bulk modulus of 114 GPa. Each 1% of volume changes a by 0.25% and c by 0.49%.", "The r²SCAN gap changes by +23 meV when squeezed and by −22 meV when stretched, so dE/d ln V is −1.14 eV and dE/dP is 10.0 meV per GPa.", "The least direct gap is given no slope, since the cell folds the bands of a smaller one.", "A small strain leads to a lower energy, so the structure may be unstable, and these results are for it with its symmetry kept."]}, "run_times": {"this_property": ["r²SCAN relaxation in a fixed cell, 7 runs (20 atoms, 196 k-points): from 15 s (4 steps) to 32 s (5 steps) on 16 vCPUs (AMD EPYC), summing to 3.2 min.", "r²SCAN single point with band energies, 3 runs (20 atoms, 32 k-points, bands at 21 k-points): 20 to 24 s each on 4 vCPUs (AMD EPYC), summing to 67 s.", "Together these used 55 vCPU-minutes."]}}